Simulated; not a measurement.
{"title": "AsH* → As* + H*, bridging the two atoms of one dimer (Ge and Ge) on Ge(001)-2×1", "sort": "decomposition of an adsorbed fragment", "process": "epitaxy on Ge from the vapour, or its doping, pretreatment or contamination", "equation": "AsH* → As* + H*", "surface": "Ge(001)-2×1: rows of dimers, eight to a cell. It is clean but for the reacting site. The site is the two atoms of one dimer (Ge and Ge), which the group bridges. In the equation, * marks a group on the surface.", "series": [{"series": "decomposition of an adsorbed fragment, as the reaction changes (crystal: Ge; face: (001)-2×1; cover of the other sites: none; bridging the two atoms of one dimer (Ge and Ge))", "what_changes": "the reaction", "here": "AsH* → As* + H*"}, {"series": "decomposition of an adsorbed fragment, as the crystal changes (reaction: AsH* → As* + H*; face: (001)-2×1; cover of the other sites: none; site: the two atoms of one dimer, bridged)", "what_changes": "the crystal", "here": "Ge, bridging the two atoms of one dimer (Ge and Ge)"}, {"series": "decomposition of an adsorbed fragment, as the site changes (reaction: AsH* → As* + H*; crystal: Ge; face: (001)-2×1; cover of the other sites: none)", "what_changes": "the site", "here": "bridging the two atoms of one dimer (Ge and Ge)"}], "method": {"slab": "The slab has 7 atomic layers, and was built at the bulk's r²SCAN+rVV10 lattice constants. Its lowest two layers are held, as is the underside's ending of H. The top's reconstruction and cover were chosen, and weren't tested against others. For this record DFT relaxed all but the 64 held atoms of the slab's 146 (Ge₁₁₂AsH₃₃), in a periodic cell of 16.00 by 16.00 Å at 90° (2.56 nm²) that is 25 Å high.", "dft": "Plane-wave PAW DFT in our DFT code, with a cutoff of 510 eV (around which the plane waves fade out), the single k-point (0.25, 0.25), Gaussian smearing of 0.02 eV and a dipole correction. Structures were converged on r²SCAN+rVV10's own forces, to 0.03 eV/Å unless a doubt says otherwise, by our optimiser, in which a learned potential only chooses the next point. Each energy is then a single point with a search for lower electronic states, magnetic ones included. The values in HSE06-D3(BJ), rev-vdW-DF2 and RPBE are such single points on r²SCAN+rVV10's structures, and not those methods' own minima or saddles. RPBE has no dispersion term, so can put a state that dispersion binds, as it does a large adsorbed molecule, far too high.", "search": "Paths were searched with the potential PET-MAD (PET-MAD-S 1.6, learned from r²SCAN without spin), with D3(BJ) added. From 4 choices of reacting atoms it relaxed 102 poses with the bonds half made, tried to climb from 8 of them to saddles, and drove the bonds from 10 other starts, and found 10 paths, repeats included. 2 of the lowest paths were then tried in DFT. The record gives one that runs downhill from the gas if there is one, and otherwise the lowest, preferring those without side reactions. Each saddle has a negative curvature in DFT, and was followed down on both sides. A lower path, or another reaction altogether, may exist. For the product, DFT also began from a like step's form, with this step's elements put in and relaxed on a learned potential.", "zero_point_terms": "They are harmonic, from the vibrations of 8 atoms at and around the reacting bonds, with all the others held. Each is for r²SCAN+rVV10's own states, and needn't suit a method whose value is between others.", "warnings": "The optimiser's points go through the program's interface for dynamics, which can warn of a trajectory's energy whenever the search jumps to an unrelated structure. A real change of electronic state at a given structure shows against its single point, and is then listed as a doubt."}, "known_errors": ["This sort of step missed our check against measurements. Against a barrier that we estimated from the measured lifetime of SiH₃ on Si(001) and an assumed prefactor, with zero-point terms added and the lowest of our mechanisms, r²SCAN+rVV10 was 0.34 eV too low (36% of its size). On the same structures the error was 0.34 eV (37%) in HSE06-D3(BJ), 0.53 eV (56%) in rev-vdW-DF2, 0.40 eV (43%) in RPBE.", "In 94 random steps of this kind, a second search with two to four times the tries found a path more than 0.1 eV lower, or one with no barrier, in 6, where barriers averaged 1.0 eV. Six slower ones hadn't ended, and neither search can find a mechanism that wasn't among its routes.", "On our structures, mostly of non-metals, VASP's single points repeated 133 of r²SCAN+rVV10's barriers to 0.008 eV on average (1% of their mean size), and 159 reaction energies to 0.012 eV (1%). A finer k-mesh moved such values by under 0.01 eV on average (under 1%), and by 0.17 eV at most.", "Energies are electronic ones, extrapolated to no smearing, with no zero-point, thermal or entropy terms and no spin–orbit coupling. They hold for this slab and coverage, and the slab's size wasn't varied for this case."], "reacting_bonds": {"site_and_mechanism": "the group's H moves to a surface Ge atom that is two bonds from its site", "bonds_to_form": ["H146–Ge16"], "bonds_to_break": ["As145–H146"]}, "outcome": "One saddle was found on the path.", "values": [{"quantity": "barrier", "definition": "The energy of the saddle less that of the surface before the step.", "eV": {"r²SCAN+rVV10": 1.05, "HSE06-D3(BJ)": 1.21, "rev-vdW-DF2": 1.02, "RPBE": 1.07}, "agreement": "The slab's 3 methods with dispersion span 0.19 eV, or 18% of r²SCAN+rVV10's value.", "zero_point_term_to_add_eV": {"r²SCAN+rVV10": -0.07}}, {"quantity": "reverse barrier", "definition": "The energy of the saddle less that of the path's end.", "eV": {"r²SCAN+rVV10": 0.56, "HSE06-D3(BJ)": 0.62, "rev-vdW-DF2": 0.53, "RPBE": 0.59}, "agreement": "The slab's 3 methods with dispersion span 0.09 eV, or 16% of r²SCAN+rVV10's value.", "zero_point_term_to_add_eV": {"r²SCAN+rVV10": -0.06}}, {"quantity": "reaction energy", "definition": "The energy of the path's end less that of the surface before the step. It's negative where the step releases energy. The product is the minimum in which this path ends, and may not be the lowest.", "eV": {"r²SCAN+rVV10": 0.49, "HSE06-D3(BJ)": 0.58, "rev-vdW-DF2": 0.49, "RPBE": 0.47}, "agreement": "The slab's 3 methods with dispersion agree on the sign, and span 0.09 eV, or 18% of r²SCAN+rVV10's value. RPBE, without dispersion, has the same sign as r²SCAN+rVV10.", "zero_point_term_to_add_eV": {"r²SCAN+rVV10": -0.01}}, {"quantity": "reaction energy to the lowest product found", "definition": "The same equation's energy, to the lowest product found, which DFT relaxed from a form that this or a like step had reached. This case's series take this value. In it Ge15 is bonded to H146, Ge27, Ge31 and Ge16; As145 is bonded to Ge11 and Ge12; H146 is bonded to Ge15.", "eV": {"r²SCAN+rVV10": 0.14, "HSE06-D3(BJ)": 0.17, "rev-vdW-DF2": 0.05, "RPBE": 0.12}, "agreement": "The slab's 3 methods with dispersion agree on the sign, and span 0.12 eV, or 86% of r²SCAN+rVV10's value. RPBE, without dispersion, has the same sign as r²SCAN+rVV10."}], "rate_constants": {"about": "log₁₀ of rates in s⁻¹ over one saddle at one site, by harmonic transition-state theory. Each takes its method's energies, and r²SCAN+rVV10's quantum vibrations of the atoms that the zero-point terms cover, with those under 50 cm⁻¹ raised to that. The spread is that of the methods with dispersion. It isn't the whole error, since tunnelling, other paths, anharmonic motion and the other atoms' entropy are left out. None is given where a barrier is too low for the theory, or from a molecule that the method binds by under 3kT. They haven't been checked against measurements, and aren't rates of growth or etching.", "tables": [{"of": "From the surface before the step over the saddle.", "rates": [{"celsius": 300, "log10_per_second": {"r²SCAN+rVV10": 4.0, "HSE06-D3(BJ)": 2.6, "rev-vdW-DF2": 4.3, "RPBE": 3.9}, "spread_in_decades": 1.7}, {"celsius": 400, "log10_per_second": {"r²SCAN+rVV10": 5.3, "HSE06-D3(BJ)": 4.2, "rev-vdW-DF2": 5.5, "RPBE": 5.2}, "spread_in_decades": 1.3}, {"celsius": 500, "log10_per_second": {"r²SCAN+rVV10": 6.3, "HSE06-D3(BJ)": 5.3, "rev-vdW-DF2": 6.5, "RPBE": 6.2}, "spread_in_decades": 1.2}]}, {"of": "Backwards from the path's end over the saddle.", "rates": [{"celsius": 300, "log10_per_second": {"r²SCAN+rVV10": 7.9, "HSE06-D3(BJ)": 7.3, "rev-vdW-DF2": 8.2, "RPBE": 7.6}, "spread_in_decades": 0.9}, {"celsius": 400, "log10_per_second": {"r²SCAN+rVV10": 8.6, "HSE06-D3(BJ)": 8.1, "rev-vdW-DF2": 8.8, "RPBE": 8.3}, "spread_in_decades": 0.7}, {"celsius": 500, "log10_per_second": {"r²SCAN+rVV10": 9.1, "HSE06-D3(BJ)": 8.7, "rev-vdW-DF2": 9.3, "RPBE": 8.9}, "spread_in_decades": 0.6}]}]}, "states": {"about": "All of these are r²SCAN+rVV10's, unless a key names another method. An atom's number is its place in the cell, and a bonded neighbour is any atom within about 1.3 times the sum of the covalent radii, which at a saddle can be a mere contact. Energies count from the surface before the step, with any arriving gas far away. An imaginary wavenumber is from DFT's curvature along a direction that the optimiser's model gave, so its size is a lower limit. Stiff vibrations are the harmonic ones above 1300 cm⁻¹, of the atoms around the reacting bonds alone. Bader's charges are left out where their basins were doubtful, and on a slab with covalent bonds between like atoms, where their signs can mislead. Löwdin's are on another scale, and are too positive by the electrons that their orbitals miss, as their mean shows. Atoms' moments are Hirshfeld's. A slab's gap and edges are those of the whole thin slab at its k-points, surface states and underside included, so they aren't the material's own. Those points omit Γ, so they can overstate even the slab's gap, and serve only to compare states. The dipole is the whole cell's, and is positive where its positive end is on top.", "in_order": [{"state": "the surface before the step", "is": "a minimum", "energy_eV": 0.0, "lengths_Å": {"H146–Ge16": 3.32, "As145–H146": 1.53}, "stiff_vibrations_per_cm": [2121], "bonded_neighbours_Å": {"Ge16": "Ge15 2.52, Ge28 2.52, Ge32 2.53", "As145": "H146 1.53, Ge11 2.46, Ge12 2.50", "H146": "As145 1.53"}, "loewdin_charges_e": {"Ge16": -0.09, "As145": 0.01, "H146": 0.03, "mean of all atoms": 0.03}, "gap_eV": {"r²SCAN+rVV10": 0.62, "HSE06-D3(BJ)": 0.97}, "band_edges_from_the_vacuum_eV": {"r²SCAN+rVV10": {"highest_filled": -5.03, "lowest_empty": -4.4}, "HSE06-D3(BJ)": {"highest_filled": -5.12, "lowest_empty": -4.16}}, "dipole_e_Å": -0.11}, {"state": "the path's start", "is": "a minimum", "energy_eV": 0.0, "lengths_Å": {"H146–Ge16": 3.31, "As145–H146": 1.53}}, {"state": "the saddle", "is": "a saddle", "energy_eV": 1.05, "lengths_Å": {"H146–Ge16": 1.65, "As145–H146": 2.35}, "angles_deg": {"As145–H146–Ge16": 140}, "imaginary_wavenumber_per_cm": 526, "stiff_vibrations_per_cm": [1390], "bonded_neighbours_Å": {"Ge16": "H146 1.65, Ge28 2.46, Ge15 2.48, Ge32 2.55", "As145": "Ge11 2.41, Ge12 2.42", "H146": "Ge16 1.65"}, "loewdin_charges_e": {"Ge16": 0.02, "As145": -0.11, "H146": 0.01, "mean of all atoms": 0.03}, "gap_eV": {"r²SCAN+rVV10": 0.41, "HSE06-D3(BJ)": 0.7}, "dipole_e_Å": -0.21}, {"state": "the path's end", "is": "a minimum", "energy_eV": 0.49, "lengths_Å": {"H146–Ge16": 1.53, "As145–H146": 4.32}, "stiff_vibrations_per_cm": [2068], "bonded_neighbours_Å": {"Ge16": "H146 1.53, Ge28 2.45, Ge32 2.45, Ge15 2.49", "As145": "Ge12 2.30, Ge11 2.39", "H146": "Ge16 1.53"}, "loewdin_charges_e": {"Ge16": 0.13, "As145": -0.17, "H146": 0.0, "mean of all atoms": 0.03}, "moments_muB": {"cell": 0.0, "Ge15": -0.17}, "gap_eV": {"r²SCAN+rVV10": 0.24, "HSE06-D3(BJ)": 0.6}, "dipole_e_Å": -0.24}]}, "structures": {"about": "Positions in Å of the reacting groups and the atoms that hold them, with the vacuum along +z. The slab is periodic in its plane, so two bonded atoms may be printed a cell apart. The minima and saddles are r²SCAN+rVV10's.", "the path's start": "Ge11 8.88 8.01 15.17; Ge12 11.36 8.00 15.18; Ge15 9.05 12.08 14.97; Ge16 11.44 12.01 15.77; Ge28 11.90 10.15 14.13; Ge32 11.93 13.87 14.13; As145 10.07 7.93 17.32; H146 10.08 9.45 17.37", "the saddle": "Ge11 8.90 8.13 15.34; Ge12 11.40 8.03 15.23; Ge15 8.85 12.07 14.89; Ge16 11.23 11.80 15.52; Ge28 11.91 10.03 13.97; Ge32 11.97 13.88 14.23; As145 10.25 8.63 17.28; H146 11.00 10.80 16.81", "the path's end": "Ge11 8.39 7.96 15.66; Ge12 11.37 7.95 15.42; Ge15 8.80 12.01 15.00; Ge16 11.26 12.00 15.32; Ge28 11.94 9.97 14.14; Ge32 11.94 14.00 14.07; As145 10.10 8.07 17.34; H146 11.65 12.06 16.81"}, "run_times": ["relaxations with the learned potential PET-MAD and D3(BJ) (146 atoms): 48 s on 8 vCPUs (AMD EPYC).", "r²SCAN+rVV10 relaxation in our DFT code, with the learned potential PET-MAD choosing the steps, 7 runs (146 atoms): 202 to 1,055 s each on 16 vCPUs (AMD EPYC 9755, Intel Xeon).", "r²SCAN+rVV10 single point in our DFT code, with a search for lower electronic states, 10 runs (146 atoms): 250 to 2,288 s each on 16 vCPUs (AMD EPYC, AMD EPYC 9755, Intel Xeon).", "search for the step's paths with the learned potential PET-MAD and D3(BJ) (146 atoms): 3,611 s on 16 vCPUs (AMD EPYC).", "r²SCAN+rVV10 search for saddles and their ends in our DFT code, with the learned potential PET-MAD choosing the steps (146 atoms): 6,694 s on 16 vCPUs (Intel Xeon).", "rev-vdW-DF2 single point in our DFT code, with a search for lower electronic states, 2 runs (146 atoms): 430 to 549 s each on 16 vCPUs (AMD EPYC 9755, Intel Xeon).", "RPBE single point in our DFT code, with a search for lower electronic states, 2 runs (146 atoms): 229 to 591 s each on 16 vCPUs (AMD EPYC 9755, Intel Xeon 6975P-C).", "HSE06-D3(BJ) single point in our DFT code, with a search for lower electronic states, 2 runs (146 atoms): 36 to 38 s each on one H100.", "rev-vdW-DF2 single points on 2 structures in our DFT code, with a search for lower electronic states (146 atoms): 1,577 s on 16 vCPUs (Intel Xeon).", "RPBE single points on 2 structures in our DFT code, with a search for lower electronic states (146 atoms): 1,460 s on 16 vCPUs (Intel Xeon).", "HSE06-D3(BJ) single points on 2 structures in our DFT code, with a search for lower electronic states (146 atoms): 80 s on one H100.", "r²SCAN+rVV10 force constants by finite differences in our DFT code, 3 runs (146 atoms): 1,189 to 3,452 s each on 16 vCPUs (AMD EPYC, Intel Xeon).", "search for the lowest product with the learned potential PET-MAD and D3(BJ) (146 atoms): 464 s on 16 vCPUs (AMD EPYC)."]}